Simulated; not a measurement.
{"formula": "Mg2Au2Sb", "space_group": "P4/mbm", "property": "Bader charges", "method": {"name": "r²SCAN, with Bader's analysis of the density", "program": "our DFT code", "known_error": "In our tests on over 100 crystals, our DFT code's and VASP's mean charges of an element differed by 0.01 e in the median, and by about 0.3 e at most, in perchlorates, where our DFT code's match a calculation with all the electrons."}, "notes": ["A Bader charge is not an oxidation state: in a salt it's usually smaller, and in an alloy it also counts how the atoms share the space.", "Our own script averages the atoms' charges, and gives any maximum of the density on a bond between two like atoms of a non-metal or metalloid to those atoms.", "Electrons between the atoms, as in an electride, count as an atom's unless the density has a maximum there.", "The values leave out spin–orbit coupling."], "values": {"mean_charges_e": {"Mg": 1.62, "Au": -1.5, "Sb": -0.25}, "mean_basin_volumes_Å3": {"Mg": 6.1, "Au": 29.1, "Sb": 28.4}}, "structure": {"cell": {"a": 7.747, "c": 3.292}, "sites": [["Mg", "4g", 0.1602, 0.6602, 0], ["Au", "4h", 0.3667, 0.8667, 0.5], ["Sb", "2b", 0, 0, 0.5]], "relaxed_in": "r²SCAN", "starting_structure": "a calculated one from the Alexandria database"}, "ground_state": {"method": "r²SCAN", "program": "our DFT code", "energy_above_hull_meV_per_atom": 111, "magnetic_order": "none"}, "run_times": {"this_property": ["Our DFT code, r²SCAN single point with Bader charges (10 atoms, 450 k-points): 21 s on 4 vCPUs (AMD EPYC)."]}}